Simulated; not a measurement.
{"material": "amorphous SiO₂/largely crystalline HfO₂ with an oxide layer of 75% Sm and 25% Zr", "family": "dipole layers between amorphous silica and largely crystalline hafnia", "design": {"dopant": "Zr", "codopant": "Sm", "share": 75}, "added_cations_1e14_per_cm2": {"Sm": 5.44, "Zr": 1.81}, "method": "Learned potentials made this structure. NEP89 quenched the two films, and PET-MAD relaxed them, and then, with every mass set to 25 u, melted the middle of the stack at 5000 K, held it at 3200 K for 4.5 ps, cooled it to 1400 K in 9 ps and then to 100 K, and relaxed it. r²SCAN in our DFT code at 500 eV (PAW, Γ point, dipole correction) then relaxed it for up to 12 steps, towards 0.12 eV/Å. Atoms tagged 0 stayed where the potentials put them, and those tagged 2 moved as one body. The undoped stacks' and crystalline oxides' values were calculated beforehand in our DFT code, with the same PAW files. A threshold shift is the vacuum step of a blank, which is the same stack with a layer of HfO₂, less this stack's. The learned potential is poor for open 4f shells, so it melted Y in place of Sm, and only the DFT relaxation tells the two apart. There Sm is trivalent, with its 4f electrons held in the core, so their levels are left out of the gap.", "check_against_measurements": "This method missed its check: for six elements, differences between mean shifts were 0.32 V off, where 0.25 was allowed and predicting no change gives 0.44. That supports a large change's direction, and not its size. The other quantities are unchecked. No measured shift was compared for Sm. No measured shift was compared for Zr.", "limits": "There is no silicon channel, gate metal or fixed charge, and the layer was put at the interface by hand. The potentials have no explicit long-range electrostatics. PET-MAD's energies favour large dipoles more than r²SCAN's do, so it probably exaggerates differences between layers. The slab's free faces can set its gap. The melt's height is fixed by an assumed volume for each oxide, which the added thickness mostly repeats.", "note": "This is one small glass. Its step scatters from glass to glass by 0.6 to 1.2 V, depending on the layer, so only the mean of many is a prediction. A state's shares are as our DFT code divides it among the atoms, and another division would give other shares.", "caution": "Some of these results are doubtful; see the notes after them.", "zero_of_the_shifts": "The blank only adds HfO₂ to HfO₂, which should shift nothing, yet its vacuum step lies 0.26 ± 0.05 V from that of the stack with no layer, for an unknown cause. So the zero of these shifts is unsure by about that much, and those from the blank were mostly more negative than the measured ones.", "threshold_shift_of_all_cells_V": {"mean": -0.406, "standard_error": 0.067, "cells": 128, "mean_from_the_stack_with_no_layer": -0.142}, "r2SCAN": {"vacuum_step_hafnia_less_silica_eV": -2.0, "slab_gap_eV": 3.783, "highest_filled_state_shares": {"O": 0.94, "Si": 0.02, "Hf": 0.0, "Sm": 0.02, "Zr": 0.01}, "lowest_empty_state_shares": {"O": 0.39, "Si": 0.0, "Hf": 0.61, "Sm": 0.0, "Zr": 0.0}, "threshold_shift_V": 0.661, "largest_force_left_eV_per_angstrom": 0.299, "dopants": {"Sm": {"effective_coordination_number": 5.18, "oxygen_bond_angstrom": 2.341, "share_of_its_oxygens_on_Si": 0.65, "share_of_its_oxygens_on_Hf": 0.42}, "Zr": {"effective_coordination_number": 5.59, "oxygen_bond_angstrom": 2.125, "share_of_its_oxygens_on_Si": 0.43, "share_of_its_oxygens_on_Hf": 0.5}}, "Si_O_Si_bridges": 39, "oxygens_on_one_Si": 18, "O_O_bonds": 0}, "structure_from_the_learned_potentials": {"cell_angstrom": [10.5, 10.5, 30.0], "elements": "O Si O O O O Si O O O Si O O O Si O O Si O Si O Si O O O Si O Si Si O Si Si O O O O Si O O O O O Si O O O O O Si Si Si Si O O O O O O O O Si O O Si Si Si O O Si O Si O Hf O O O Hf Hf Hf O O O Hf Hf O O O Hf Hf O O Hf O O O O Hf O O Hf Hf Hf O O O O O O Hf O Hf O O O O O Hf O Hf Hf O Hf O Hf O O O O O O Hf O Hf O O O O O Hf Hf O O O O O O Sm Sm O O O O Sm O O O O Zr O Sm Zr Sm O Sm O", "tags": "101011110110010110111010100010111101110000100001001010100100000101101100222222211122122112121111122112221122211121212121212121212211221212111211111111111111111111111", "positions_angstrom": [[10.34, 0.66, 11.925], [9.276, 6.598, 9.063], [2.501, 0.24, 11.249], [2.996, 5.014, 5.346], [7.646, 1.006, 11.543], [7.824, 7.748, 12.72], [9.098, 1.766, 12.008], [8.82, 5.532, 13.174], [1.563, 6.036, 7.077], [8.718, 6.341, 10.557], [1.408, 1.098, 12.068], [9.256, 2.443, 7.631], [2.486, 1.594, 9.07], [5.12, 9.146, 16.984], [8.118, 1.306, 7.52], [2.019, 0.949, 13.568], [2.68, 8.856, 13.605], [5.619, 5.34, 8.617], [5.045, 0.948, 10.447], [3.471, 0.612, 10.034], [1.296, 4.025, 18.974], [3.418, 9.474, 7.6], [1.034, 5.08, 13.527], [8.483, 7.932, 8.545], [3.002, 10.401, 15.708], [4.455, 5.193, 6.049], [5.246, 6.572, 5.687], [1.819, 4.564, 6.414], [5.019, 4.192, 16.604], [4.248, 5.209, 7.707], [3.153, 10.341, 14.098], [0.493, 3.546, 10.553], [5.063, 7.632, 13.252], [9.498, 2.954, 10.918], [0.328, 7.123, 9.01], [4.655, 0.086, 13.584], [6.647, 9.016, 16.357], [0.836, 5.076, 10.956], [0.644, 3.569, 8.918], [4.739, 2.2, 7.763], [10.146, 8.079, 6.635], [4.772, 8.794, 7.024], [8.978, 6.759, 12.116], [6.522, 4.073, 8.098], [7.016, 1.912, 6.486], [3.622, 9.763, 9.203], [6.17, 6.789, 8.145], [6.361, 3.115, 10.77], [5.922, 2.996, 7.007], [5.887, 7.631, 6.772], [6.569, 1.585, 10.365], [8.675, 8.676, 7.119], [3.231, 6.602, 14.87], [8.685, 10.321, 7.168], [1.471, 2.631, 11.496], [0.257, 4.085, 6.31], [2.465, 3.141, 6.935], [6.25, 5.056, 12.536], [2.119, 8.528, 7.453], [7.323, 1.287, 8.934], [10.026, 3.853, 7.764], [3.101, 0.407, 6.867], [5.366, 3.873, 5.747], [3.463, 7.448, 13.477], [0.922, 7.451, 7.516], [5.391, 4.264, 11.431], [4.043, 3.761, 12.115], [9.201, 5.213, 8.164], [1.148, 6.038, 12.231], [5.229, 5.297, 10.158], [3.167, 1.871, 7.615], [7.318, 8.254, 6.281], [9.672, 2.453, 23.124], [8.317, 9.457, 24.585], [3.067, 5.953, 24.595], [8.317, 5.952, 24.586], [9.685, 5.952, 23.118], [7.016, 4.2, 24.224], [9.685, 9.454, 23.116], [9.508, 5.959, 20.932], [4.053, 2.898, 17.047], [9.784, 7.744, 19.029], [1.77, 7.702, 24.225], [7.022, 7.703, 24.216], [10.07, 5.532, 17.123], [8.259, 0.717, 22.634], [5.867, 2.455, 24.653], [5.487, 5.735, 19.402], [8.266, 7.658, 20.48], [3.009, 4.195, 22.644], [4.044, 4.266, 19.186], [1.762, 0.705, 24.232], [1.582, 3.146, 15.292], [9.388, 9.428, 21.004], [6.847, 6.195, 20.984], [4.125, 5.973, 21.019], [5.502, 9.661, 19.036], [0.615, 2.453, 24.654], [5.538, 4.201, 22.84], [5.109, 2.488, 18.964], [2.655, 4.265, 20.556], [4.433, 5.953, 23.122], [0.289, 4.2, 22.841], [5.877, 5.958, 24.644], [1.505, 2.426, 20.957], [6.329, 3.725, 20.056], [3.021, 7.705, 22.64], [5.537, 0.707, 22.84], [4.42, 2.454, 23.131], [1.705, 6.131, 20.32], [2.782, 0.721, 20.499], [1.48, 1.035, 18.79], [5.878, 9.452, 24.646], [9.195, 2.748, 16.71], [5.548, 7.705, 22.828], [6.932, 9.209, 20.419], [7.016, 0.706, 24.223], [4.069, 0.661, 18.824], [4.432, 9.455, 23.124], [0.115, 2.429, 19.518], [3.058, 2.456, 24.613], [2.953, 7.785, 20.399], [8.26, 4.194, 22.636], [7.999, 4.48, 20.638], [0.626, 5.957, 24.648], [4.214, 9.553, 20.88], [3.066, 9.456, 24.596], [4.109, 2.352, 20.877], [0.289, 0.707, 22.841], [3.008, 0.717, 22.645], [8.29, 4.515, 17.261], [6.575, 1.03, 19.304], [1.764, 4.2, 24.231], [8.309, 2.455, 24.604], [2.028, 8.005, 18.355], [0.299, 7.704, 22.831], [0.122, 10.133, 16.908], [8.272, 7.705, 22.631], [8.125, 0.481, 20.549], [0.099, 5.785, 18.994], [9.114, 2.394, 20.996], [0.625, 9.45, 24.647], [4.783, 5.694, 17.302], [6.701, 7.707, 15.422], [7.886, 4.948, 15.411], [2.695, 6.577, 12.298], [2.226, 1.619, 16.645], [3.055, 4.25, 13.98], [7.508, 5.877, 18.699], [6.333, 3.6, 17.444], [5.06, 4.434, 15.033], [1.681, 9.453, 20.478], [3.606, 7.558, 16.821], [4.638, 7.667, 19.11], [9.083, 2.339, 13.501], [7.418, 9.331, 17.766], [7.182, 10.215, 15.361], [0.47, 9.4, 18.705], [9.311, 4.066, 19.143], [6.398, 9.42, 13.363], [6.923, 6.066, 14.014], [9.974, 3.961, 14.624], [9.406, 0.71, 19.011], [8.739, 0.633, 16.796], [0.045, 7.236, 12.205]]}, "structure_after_r2SCAN": {"cell_angstrom": [10.5, 10.5, 30.0], "elements": "O Si O O O O Si O O O Si O O O Si O O Si O Si O Si O O O Si O Si Si O Si Si O O O O Si O O O O O Si O O O O O Si Si Si Si O O O O O O O O Si O O Si Si Si O O Si O Si O Hf O O O Hf Hf Hf O O O Hf Hf O O O Hf Hf O O Hf O O O O Hf O O Hf Hf Hf O O O O O O Hf O Hf O O O O O Hf O Hf Hf O Hf O Hf O O O O O O Hf O Hf O O O O O Hf Hf O O O O O O Sm Sm O O O O Sm O O O O Zr O Sm Zr Sm O Sm O", "tags": "101011110110010110111010100010111101110000100001001010100100000101101100222222211122122112121111122112221122211121212121212121212211221212111211111111111111111111111", "positions_angstrom": [[10.346, 0.73, 11.947], [9.276, 6.598, 9.063], [2.519, 0.333, 11.272], [2.996, 5.014, 5.346], [7.654, 1.042, 11.558], [7.872, 7.921, 12.57], [9.095, 1.814, 12.066], [8.826, 5.687, 13.089], [1.563, 6.036, 7.077], [8.696, 6.345, 10.529], [1.41, 1.186, 12.075], [9.256, 2.443, 7.631], [2.486, 1.594, 9.07], [5.151, 9.682, 16.837], [8.118, 1.306, 7.52], [1.977, 1.016, 13.6], [2.679, 8.953, 13.234], [5.619, 5.34, 8.617], [5.071, 0.933, 10.458], [3.482, 0.624, 10.028], [1.267, 4.675, 18.765], [3.418, 9.474, 7.6], [1.093, 5.292, 13.46], [8.483, 7.932, 8.545], [2.877, 10.141, 15.562], [4.455, 5.193, 6.049], [5.246, 6.572, 5.687], [1.819, 4.564, 6.414], [5.146, 4.765, 16.4], [4.248, 5.209, 7.707], [3.096, 10.334, 13.959], [0.477, 3.598, 10.551], [5.088, 7.736, 13.052], [9.49, 3.019, 10.998], [0.328, 7.123, 9.01], [4.589, 0.236, 13.596], [6.653, 9.498, 16.161], [0.812, 5.13, 10.905], [0.644, 3.569, 8.918], [4.739, 2.2, 7.763], [10.146, 8.079, 6.635], [4.772, 8.794, 7.024], [9.004, 6.884, 12.034], [6.522, 4.073, 8.098], [7.016, 1.912, 6.486], [3.622, 9.763, 9.203], [6.17, 6.789, 8.145], [6.384, 3.133, 10.768], [5.922, 2.996, 7.007], [5.887, 7.631, 6.772], [6.578, 1.613, 10.353], [8.675, 8.676, 7.119], [3.195, 6.836, 14.697], [8.685, 10.321, 7.168], [1.472, 2.711, 11.506], [0.257, 4.085, 6.31], [2.465, 3.141, 6.935], [6.345, 5.177, 12.412], [2.119, 8.528, 7.453], [7.323, 1.287, 8.934], [10.026, 3.853, 7.764], [3.101, 0.407, 6.867], [5.366, 3.873, 5.747], [3.491, 7.55, 13.254], [0.922, 7.451, 7.516], [5.437, 4.307, 11.424], [4.127, 3.784, 12.164], [9.201, 5.213, 8.164], [1.182, 6.16, 12.105], [5.186, 5.287, 10.138], [3.167, 1.871, 7.615], [7.318, 8.254, 6.281], [9.608, 3.06, 22.901], [8.253, 10.064, 24.361], [3.002, 6.56, 24.371], [8.253, 6.559, 24.363], [9.621, 6.559, 22.894], [6.952, 4.807, 24.0], [9.621, 10.061, 22.892], [9.44, 6.605, 20.745], [4.095, 3.496, 16.681], [9.636, 8.343, 18.821], [1.706, 8.309, 24.001], [6.958, 8.31, 23.992], [10.069, 6.186, 16.976], [8.194, 1.324, 22.411], [5.803, 3.062, 24.429], [5.412, 6.319, 19.19], [8.151, 8.233, 20.254], [2.945, 4.802, 22.42], [3.977, 4.837, 18.928], [1.698, 1.312, 24.008], [1.502, 3.271, 15.213], [9.355, 10.036, 20.753], [6.758, 6.783, 20.806], [4.08, 6.54, 20.798], [5.435, 10.244, 18.838], [0.551, 3.06, 24.43], [5.474, 4.808, 22.616], [5.071, 3.083, 18.71], [2.603, 4.824, 20.335], [4.369, 6.56, 22.898], [0.225, 4.807, 22.618], [5.813, 6.565, 24.421], [1.424, 3.03, 20.704], [6.268, 4.318, 19.847], [2.957, 8.312, 22.417], [5.472, 1.314, 22.616], [4.356, 3.061, 22.908], [1.638, 6.675, 20.326], [2.719, 1.333, 20.271], [1.42, 1.604, 18.625], [5.814, 10.058, 24.422], [9.283, 3.344, 16.756], [5.484, 8.312, 22.604], [6.873, 9.812, 20.201], [6.951, 1.313, 24.0], [3.983, 1.255, 18.522], [4.368, 10.062, 22.9], [0.044, 3.069, 19.212], [2.994, 3.063, 24.389], [2.869, 8.33, 20.204], [8.195, 4.801, 22.412], [7.928, 5.1, 20.434], [0.561, 6.564, 24.425], [4.15, 10.169, 20.645], [3.002, 10.063, 24.372], [4.052, 2.938, 20.638], [0.225, 1.314, 22.617], [2.944, 1.324, 22.422], [8.337, 5.164, 17.16], [6.484, 1.604, 19.116], [1.7, 4.807, 24.007], [8.245, 3.062, 24.38], [1.787, 8.336, 18.294], [0.235, 8.311, 22.608], [0.265, 10.674, 16.768], [8.208, 8.312, 22.407], [8.079, 1.092, 20.303], [0.149, 6.498, 18.836], [9.072, 2.975, 20.739], [0.561, 10.057, 24.424], [4.892, 6.248, 17.095], [6.638, 8.189, 15.208], [7.881, 5.406, 15.316], [2.744, 6.647, 12.09], [2.243, 1.672, 16.456], [3.111, 4.416, 14.035], [7.462, 6.506, 18.559], [6.388, 4.127, 17.295], [5.284, 5.02, 14.829], [1.636, 10.042, 20.261], [3.447, 8.111, 16.594], [4.513, 8.247, 18.904], [9.039, 2.316, 13.596], [7.478, 9.886, 17.523], [7.172, 10.654, 15.103], [0.299, 9.996, 18.664], [9.318, 4.765, 19.018], [6.452, 9.688, 13.133], [6.832, 6.336, 13.863], [9.931, 4.227, 14.537], [9.355, 1.264, 18.765], [8.809, 1.169, 16.391], [0.078, 7.358, 12.06]]}, "notes_on_the_results": {"known_limit": "Where our DFT code holds a lanthanide's 4f shell in the core, it uses pslibrary's PAW files with an added f projector. That projector was set by agreement with VASP, so a repeat in VASP isn't wholly independent. "}, "run_times": ["melt and quench of 2 cells with the learned potential PET-MAD, 64 runs (165 atoms): 2,221 to 6,675 s each on 4 vCPUs (AMD EPYC, Intel Xeon).", "r²SCAN relaxation in our DFT code, 128 runs (165 atoms): 161 to 1,222 s each on 16 vCPUs (AMD EPYC, Intel Xeon).", "HSE06 single point in our DFT code, 4 runs (165 atoms): 526 to 1,057 s each on 16 vCPUs (AMD EPYC, Intel Xeon)."]}